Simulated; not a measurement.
{"material": "amorphous LaAlO₃", "defect": "Ge in place of Al", "method": "These results are calculated by density functional theory, in the hybrid HSE06 unless a key names another functional. The film is modelled by 6 periodic cells, with no surface, which were chosen from 8 for a low energy and a wide gap. First the learned potential PET-MAD-S 1.6 quenched them from the melt at about 60 K/ps, with springs to keep hot anions from pairing. r²SCAN then aged each by keeping whichever of over 100 local disturbances lowered it, and r²SCAN+rVV10 relaxed it to zero stress. Plain r²SCAN then relaxed its atoms once more. Each site is a random Al atom of a cell. The film only relaxes about the defect, and isn't melted or annealed with it, so an impurity that was there during growth may be bonded otherwise. Our plane-wave PAW DFT code relaxed each charge at fixed volume and spin, first in r²SCAN (500 eV) from distorted starts and from the neighbouring charges' structures, and then in HSE06 (450 eV) from the best of those, at the k-point (¼, ¼, ¼), with Γ too for the band edges. Spin–orbit coupling and zero-point motion are left out. Charged cells have Kumagai and Oba's correction, and vertical levels that of Gake et al., both in our own code, with the film's dielectric constants from perturbation theory in r²SCAN, at Γ in one to three of its cells.", "known_error": "In our tests, mostly on vacancies, H and main-group guests in oxides and nitrides, a site's thermodynamic level in HSE06 moved by 0.05 eV in VASP at the same structures (root mean square), by 0.2 in a cell four times as large, and by 0.2 with 60% more starts, which moved a mean of six sites by 0.1. Most hardly moved, and a few by 1 eV or more. Those starts moved HSE06's vertical levels by 0.4 eV, and formation energies in both HSE06 and r²SCAN by 0.2, apart from two sites in Si₃N₄. Where we compared them, HSE06's gaps of such cells lay from about 1.5 eV under measured ones (SiO₂ and AlN) to about 1 over (Nb₂O₅), so whether a level near an edge is in a real film's gap isn't settled.", "check_against_measurements": "In HSE06, eleven vertical levels in amorphous oxides were 0.9 eV from measured absorption, photoemission and detrapping energies (root mean square), which misses our bar of 0.6, though an absorption also has the attraction that these leave out. The error in a change was 1.2 eV, against 2.1 for predicting none. HSE06's thermodynamic levels in two silicate glasses failed against redox potentials in melts: under 80% of pairs were in order, and changes were worse than predicting none. A melt compensates each charge and these cells don't, and the errors follow the defect's charge, by about 1 eV for each unit.", "definitions": "A level is the Fermi level at which two relaxed charges are equal in energy, whatever barrier lies between them. A vertical level keeps the atoms of its first charge, and has no attraction between electron and hole. Each method's edges are its own highest filled and lowest empty levels of the same cell with nothing added. They can be tail states, and they and the film's own traps can lie on the miscoordinated atoms that a fast quench leaves. U is the level at which a charge gains an electron less that at which it loses one. It is given only at sites where every carrier is on or beside the defect, and the spin on the Ge changes in both steps with no bond between anions made or broken, so its mean needn't be the difference of the mean levels. A carrier counts as spread if under about half of it lies in a sphere of 15 atoms' volume. So small a cell can't hold a shallow, hydrogen-like state. A state with no unpaired electron is spin-restricted. Each method has its own state of each charge, which is the lowest that it found, except that one with a spread carrier has to be 0.7 eV lower to count, and one with a carrier trapped elsewhere 0.5 eV. Charges that weren't tried can be lower, as the film itself can trap further carriers. A bond is any contact within 0.45 Å of the covalent radii's sum that no third atom bridges at over 80°. Formation energies have the Fermi level at the method's own valence edge, and exchange atoms with Ge and fcc Al. They leave out what the glass itself gained, where undoing the defect shows a gain. If the Ge held all the change, its formal valence would be the charge plus 3. An atom's spin or share is that in its Voronoi cell.", "charges_tried": ["+1", "0", "−1"], "site": "5 of 6", "place_angstrom": [5.08, 6.49, 6.6], "bonds_of_the_Al_that_was_there_in_r2scan": "O at 1.73, O at 1.76, O at 1.77, O at 1.77 Å", "the_host_cells_atoms_by_number_of_bonds_in_r2scan": {"Al": {"4": 17, "5": 4}, "La": {"5": 2, "6": 3, "7": 13, "8": 3}, "O": {"3": 23, "4": 38, "5": 2}}, "structure_before_relaxing_made_from_the_r2scan_host": {"lattice_angstrom": [[12.096, -0.073, 0.108], [-0.079, 11.02, -0.047], [0.104, -0.046, 11.244]], "positions_angstrom": {"Al1": [0.77, 8.32, 5.55], "Al2": [2.89, 8.77, 4.11], "Al3": [4.6, 5.72, 1.09], "Al4": [5.71, 1.34, 2.55], "Al5": [9.34, 0.6, 2.74], "Al6": [5.94, 9.63, 8.11], "Al7": [11.64, 0.06, 6.78], "Al8": [9.26, 5.46, 4.61], "Al9": [7.1, 4.08, 8.03], "Al10": [11.42, 5.72, 6.35], "Al11": [1.93, 6.3, 7.54], "Al12": [6.08, 7.78, 10.46], "Al13": [11.59, 6.5, 3.32], "Al14": [3.02, 8.82, 7.15], "Al15": [7.51, 5.33, 10.33], "Al16": [8.92, 10.6, 7.87], "Al17": [7.37, 9.77, 1.69], "Al18": [12.08, 1.27, 9.54], "Al19": [9.85, -0.16, 10.96], "Al20": [2.77, 9.16, 10.23], "La21": [2.31, 1.0, 4.18], "La22": [10.64, 4.57, 9.66], "La23": [2.7, 2.01, 0.45], "La24": [9.86, 9.1, 4.39], "La25": [9.48, 7.28, 0.85], "La26": [8.74, 2.22, 5.39], "La27": [1.43, 6.04, 11.43], "La28": [11.6, 3.18, 2.11], "La29": [7.63, 3.83, 2.19], "La30": [2.76, 5.39, 3.71], "La31": [8.23, 7.25, 7.61], "La32": [3.66, 0.78, 8.26], "La33": [4.22, 4.38, 9.4], "La34": [6.47, 6.92, 3.92], "La35": [6.75, 1.45, 10.27], "La36": [4.19, 9.48, 1.5], "La37": [0.3, 10.07, 1.31], "La38": [5.9, 10.49, 5.09], "La39": [1.32, 3.11, 7.17], "La40": [5.02, 3.24, 5.57], "La41": [11.62, 8.39, 9.1], "O42": [11.49, 2.68, 8.63], "O43": [7.3, 10.29, 7.16], "O44": [4.6, 9.65, 7.0], "O45": [2.32, 9.49, 5.63], "O46": [11.35, 8.01, 2.48], "O47": [9.45, 2.34, 2.91], "O48": [8.75, 7.04, 5.16], "O49": [3.62, 3.14, 7.52], "O50": [7.16, 2.69, 7.01], "O51": [4.24, 8.27, 10.6], "O52": [6.11, 10.66, 2.53], "O53": [11.71, 9.58, 5.78], "O54": [2.76, 3.28, 4.66], "O55": [4.47, 2.16, 10.04], "O56": [4.62, 8.75, 3.91], "O57": [11.27, 0.91, 11.1], "O58": [-0.23, -0.1, 8.42], "O59": [3.54, 6.91, 1.84], "O60": [8.41, 5.06, 8.61], "O61": [12.29, 3.92, 11.41], "O62": [4.32, 0.97, 5.65], "O63": [11.53, 6.98, 5.07], "O64": [2.51, 9.65, 8.6], "O65": [7.77, 4.57, 4.43], "O66": [1.98, 5.44, 9.04], "O67": [6.65, 3.78, 9.73], "O68": [1.1, 1.65, 2.17], "O69": [12.77, 1.2, 6.09], "O70": [11.29, 6.51, 10.73], "O71": [5.56, -0.17, 9.3], "O72": [1.31, 8.35, 10.8], "O73": [10.83, -0.25, 2.89], "O74": [5.66, 6.04, -0.34], "O75": [2.19, 9.79, 2.88], "O76": [5.73, 5.24, 2.34], "O77": [1.04, 5.3, 6.37], "O78": [2.63, 10.62, 0.06], "O79": [8.4, 11.07, 4.15], "O80": [8.85, 0.26, 9.56], "O81": [6.43, 9.0, 0.47], "O82": [10.46, 9.27, 11.1], "O83": [8.1, 8.48, 2.64], "O84": [10.34, 4.51, 5.63], "O85": [10.87, 6.28, 7.9], "O86": [10.03, 5.63, 3.01], "O87": [1.72, 1.71, 9.43], "O88": [9.61, 9.0, 7.96], "O89": [6.29, 7.61, 6.07], "O90": [1.84, 7.41, 4.37], "O91": [8.64, 4.79, 0.24], "O92": [3.54, 7.05, 7.26], "O93": [5.81, 5.16, 7.52], "O94": [4.0, 1.18, 2.36], "O95": [3.38, 4.54, 0.5], "O96": [6.25, 8.08, 8.74], "O97": [9.91, 0.51, 6.69], "O98": [7.94, 7.06, 10.34], "O99": [1.18, 7.84, 7.22], "O100": [4.66, 5.67, 5.09], "O101": [8.62, 0.02, 1.17], "O102": [6.44, 2.14, 1.2], "O103": [12.73, 5.33, 2.68], "O104": [6.43, 2.05, 4.0], "Ge105": [5.08, 6.49, 6.6]}}, "gap_in_hse06_ev": 5.19, "gap_in_r2scan_ev": 4.09, "levels": [{"charges": "+1/0", "above_valence_edge_in_hse06_ev": 4.43, "below_conduction_edge_in_hse06_ev": 0.77, "above_valence_edge_in_r2scan_ev": 3.52}, {"charges": "0/−1", "above_valence_edge_in_hse06_ev": 2.29, "below_conduction_edge_in_hse06_ev": 2.9, "above_valence_edge_in_r2scan_ev": 1.5}, {"charges": "+1/−1", "above_valence_edge_in_hse06_ev": 3.36, "below_conduction_edge_in_hse06_ev": 1.84, "above_valence_edge_in_r2scan_ev": 2.51}], "vertical_levels": [{"from_charge": "0", "to_charge": "+1", "above_valence_edge_in_hse06_ev": 1.81, "below_conduction_edge_in_hse06_ev": 3.38}, {"from_charge": "0", "to_charge": "−1", "above_valence_edge_in_hse06_ev": 5.08, "below_conduction_edge_in_hse06_ev": 0.12}, {"from_charge": "−1", "to_charge": "0", "above_valence_edge_in_hse06_ev": 0.56, "below_conduction_edge_in_hse06_ev": 4.63}], "u_by_charge_in_hse06_ev": {"0": -2.13}, "states_in_hse06": [{"charge": "+1", "unpaired_electrons": 0, "lowest_of_the_charges_tried_at_fermi_levels": "below 3.36 eV", "formation_energy_in_r2scan_ev": 2.09, "correction_included_in_hse06_ev": 0.18, "bonds_of_the_added_Ge": "O at 1.71, O at 1.75, O at 1.76, O at 1.76 Å", "unpaired_electrons_tried_in_either_method": [0], "starts": {"HSE06": 1, "r²SCAN": 8}, "largest_force_ev_per_angstrom": 0.028}, {"charge": "0", "unpaired_electrons": 1, "carriers": "on or beside the defect", "formation_energy_in_r2scan_ev": 5.62, "bonds_of_the_added_Ge": "O at 1.77, O at 1.83, O at 1.89, O at 1.91 Å", "atoms_with_most_spin": [{"atom": "Ge105", "spin": 0.44}, {"atom": "O92", "spin": 0.16, "from_the_added_atom_angstrom": 1.9, "bonds": "Al at 1.78, Al at 1.79, Ge at 1.89 Å"}, {"atom": "O93", "spin": 0.16, "from_the_added_atom_angstrom": 1.9, "bonds": "Al at 1.73, Ge at 1.91, La at 2.57, La at 2.73 Å"}], "unpaired_electrons_tried_in_either_method": [1], "starts": {"HSE06": 1, "r²SCAN": 12}, "largest_force_ev_per_angstrom": 0.037, "relaxed_positions_of_atoms_that_moved_over_0.15_angstrom": {"Al9": [7.27, 3.91, 8.07], "O50": [7.38, 2.49, 7.11], "O89": [6.25, 7.49, 6.2], "O92": [3.32, 7.2, 6.92], "O93": [6.02, 4.83, 7.3], "O99": [0.98, 7.87, 7.22], "Ge105": [5.01, 6.37, 6.8]}}, {"charge": "−1", "unpaired_electrons": 0, "carriers": "on or beside the defect", "lowest_of_the_charges_tried_at_fermi_levels": "above 3.36 eV", "formation_energy_in_r2scan_ev": 7.12, "correction_included_in_hse06_ev": 0.02, "bonds_of_the_added_Ge": "O at 1.85, O at 1.86, O at 1.87, La at 3.28 Å", "unpaired_electrons_tried_in_either_method": [0, 2], "starts": {"HSE06": 1, "r²SCAN": 21}, "largest_force_ev_per_angstrom": 0.033, "relaxed_positions_of_atoms_that_moved_over_0.15_angstrom": {"Al6": [5.91, 9.77, 8.17], "Al8": [9.34, 5.33, 4.53], "Al16": [8.87, 10.74, 7.93], "La24": [9.55, 9.15, 4.67], "La27": [1.29, 6.14, 11.47], "La34": [6.57, 7.08, 4.0], "O43": [7.18, 10.74, 7.42], "O46": [11.75, 7.69, 2.06], "O48": [8.74, 6.78, 5.26], "O49": [3.44, 3.16, 7.57], "O60": [8.28, 5.14, 8.59], "O61": [12.11, 4.08, 11.41], "O62": [4.14, 1.01, 5.8], "O65": [7.92, 4.37, 4.32], "O70": [11.25, 6.58, 10.55], "O71": [5.36, -0.18, 9.42], "O73": [10.8, -0.48, 2.93], "O76": [5.9, 5.43, 2.24], "O84": [10.46, 4.43, 5.56], "O85": [10.73, 6.35, 7.79], "O88": [9.53, 9.12, 7.91], "O89": [7.34, 8.83, 5.36], "O93": [5.59, 4.98, 7.58], "O96": [6.37, 8.22, 8.73], "O103": [12.79, 5.18, 2.77]}}]}